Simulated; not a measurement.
{"formula": "YMgRh2", "space_group": "P4/mmm", "property": "Bader charges", "method": {"name": "r²SCAN, with Bader's analysis of the density", "program": "our DFT code", "known_error": "In our tests on over 100 crystals, our DFT code's and VASP's mean charges of an element differed by 0.01 e in the median, and by about 0.3 e at most, in perchlorates, where our DFT code's match a calculation with all the electrons."}, "notes": ["A Bader charge is not an oxidation state: in a salt it's usually smaller, and in an alloy it also counts how the atoms share the space.", "Our own script averages the atoms' charges, and gives any maximum of the density on a bond between two like atoms of a non-metal or metalloid to those atoms.", "Electrons between the atoms, as in an electride, count as an atom's unless the density has a maximum there."], "values": {"mean_charges_e": {"Y": 1.57, "Mg": 1.57, "Rh": -1.57}, "mean_basin_volumes_Å3": {"Y": 13.9, "Mg": 5.5, "Rh": 24.9}}, "structure": {"cell": {"a": 3.294, "c": 6.388}, "sites": [["Y", "1a", 0, 0, 0], ["Mg", "1b", 0, 0, 0.5], ["Rh", "2h", 0.5, 0.5, 0.269]], "relaxed_in": "r²SCAN", "starting_structure": "a calculated one from the Open Quantum Materials Database"}, "ground_state": {"method": "r²SCAN", "program": "our DFT code", "energy_above_hull_meV_per_atom": 22, "magnetic_order": "none"}, "notes_on_the_results": {"notes": ["The remaining notes are on the crystal's structure and ground state.", "The crystal lies 22 meV per atom above another structure of this formula, one from the Materials Project in space group Fm-3m."]}, "run_times": {"this_property": ["Our DFT code, r²SCAN single point with Bader charges (4 atoms, 3,072 k-points): 21 s on 4 vCPUs (Intel Xeon)."]}}